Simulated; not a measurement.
{"formula": "Hg7InS6Cl5", "space_group": "P-1", "property": "relaxed structure and ground state", "method": {"name": "r²SCAN", "program": "dft", "spin_orbit_shift_from": {"band gap": "r²SCAN+SOC", "formation energy": "r²SCAN+SOC"}, "in_general": "The crystal is relaxed with density functional theory in a plane-wave PAW code, using r²SCAN, a meta-GGA functional, with spin. DFT starts from a learned potential's guess (PET-MAD or PET-OMat) where that lies near the starting structure, and from the starting structure too where the guess goes far. A few collinear magnetic orders are tried wherever a moment survives, and the relaxation keeps the starting symmetry unless such an order lowers it. All this is at 0 K, for perfectly ordered crystals, without zero-point energy, spin–orbit coupling, a Hubbard U or long-range dispersion forces."}, "values": {"volume_Å3_per_atom": 26.19, "density_g_per_cm3": 6.3, "formation_energy_eV_per_atom": -0.601, "cohesive_energy_eV_per_atom": 2.17, "band_gap_eV": 1.88, "least_direct_gap_eV": 1.88, "formation_energy_with_spin_orbit_eV_per_atom": -0.606, "band_gap_with_spin_orbit_eV": 1.89, "magnetic_order": "none"}, "structure": {"cell": {"a": 7.495, "b": 10.653, "c": 13.912, "alpha": 109.49, "beta": 105.68, "gamma": 93.13}, "sites": [["Hg", "1a", 0, 0, 0], ["Hg", "1h", 0.5, 0.5, 0.5], ["Hg", "2i", 0.0287, 0.3902, 0.664], ["Hg", "2i", 0.2216, 0.3736, 0.9446], ["Hg", "2i", 0.2751, 0.1156, 0.5655], ["Hg", "2i", 0.3138, 0.7159, 0.9425], ["Hg", "2i", 0.3751, 0.9578, 0.2271], ["Hg", "2i", 0.3758, 0.4567, 0.2298], ["In", "2i", 0.1141, 0.8589, 0.6772], ["S", "2i", 0.0499, 0.5012, 0.8519], ["S", "2i", 0.1308, 0.2827, 0.511], ["S", "2i", 0.1321, 0.8357, 0.0641], ["S", "2i", 0.3587, 0.6178, 0.391], ["S", "2i", 0.368, 0.274, 0.0709], ["S", "2i", 0.3898, 0.93, 0.6056], ["Cl", "2i", 0.0274, 0.9277, 0.3262], ["Cl", "2i", 0.1396, 0.2056, 0.2506], ["Cl", "2i", 0.2497, 0.6431, 0.6654], ["Cl", "2i", 0.3209, 0.9691, 0.8673], ["Cl", "2i", 0.4928, 0.3235, 0.8339]], "relaxed_in": "r²SCAN", "starting_structure": "a measured one from the Crystallography Open Database", "before_relaxation": {"space_group": "P-1", "cell": {"a": 7.374, "b": 10.452, "c": 13.752, "alpha": 109.41, "beta": 105.26, "gamma": 93.75}, "sites": [["Hg", "1a", 0, 0, 0], ["Hg", "1h", 0.5, 0.5, 0.5], ["Hg", "2i", 0.0148, 0.3855, 0.6596], ["Hg", "2i", 0.2109, 0.3607, 0.9411], ["Hg", "2i", 0.2867, 0.1203, 0.5649], ["Hg", "2i", 0.3077, 0.7033, 0.9374], ["Hg", "2i", 0.3717, 0.9579, 0.2282], ["Hg", "2i", 0.3756, 0.4559, 0.2281], ["In", "2i", 0.1152, 0.8596, 0.675], ["S", "2i", 0.0421, 0.4943, 0.851], ["S", "2i", 0.1317, 0.2855, 0.5098], ["S", "2i", 0.1322, 0.8337, 0.0635], ["S", "2i", 0.3645, 0.6214, 0.3912], ["S", "2i", 0.3704, 0.2683, 0.071], ["S", "2i", 0.3945, 0.9292, 0.6024], ["Cl", "2i", 0.0248, 0.9227, 0.3256], ["Cl", "2i", 0.1414, 0.2077, 0.2518], ["Cl", "2i", 0.2512, 0.6418, 0.6649], ["Cl", "2i", 0.3202, 0.9719, 0.8652], ["Cl", "2i", 0.4873, 0.3219, 0.8307]]}}, "measured": ["Measured at an unlisted temperature: a = 7.374 Å, b = 10.452 Å, c = 13.752 Å, α = 109.41°, β = 105.26° and γ = 93.75° (Liu et al., Inorganic Chemistry, 2012; COD 4328966). The relaxed volume is 4.7% larger. In the measured cell, the relaxed fractional coordinates put every atom within 0.14 Å of its measured place."], "notes_on_the_results": {"notes": ["Relaxed Hg₇InS₆Cl₅: space group P-1, 38 atoms in the primitive cell, 26.19 Å³ per atom, 6.30 g/cm³", "Neighbours: Hg1 and Hg2 have 2 S at 2.35 to 2.37 Å (180° apart). Hg3 has 3 S (1 at 2.40, 1 at 2.44 and 1 at 2.78 Å, the nearest two 158° apart) and 1 Cl at 3.08 Å [HgS₃Cl, with angles of 82 to 158°; 1 more Cl at 3.44 Å]. Hg4 has 2 S at 2.37 and 2.40 Å (167° apart) and 1 Cl at 2.84 Å [HgS₂Cl, flat, with angles of 94, 98 and 167°]. Hg5 has 2 S at 2.36 and 2.37 Å (173° apart) and 2 Cl at 3.13 and 3.22 Å [HgS₂Cl₂, all to one side, with angles of 81 to 173°; 1 more Cl at 3.51 Å]. Hg6 has 3 S (1 at 2.44, 1 at 2.52 and 1 at 2.64 Å) and 2 Cl at 3.20 and 3.23 Å [1 more Cl at 3.56 Å]. Hg7 has 2 S at 2.38 and 2.39 Å (176° apart) and 4 Cl at 3.10 to 3.31 Å. Hg8 has 3 S (1 at 2.37, 1 at 2.39 and 1 at 3.19 Å, the nearest two 173° apart) and 3 Cl (1 at 2.97, 1 at 3.21 and 1 at 3.26 Å). In has 4 Cl (1 at 2.51, 2 at 2.54 and 1 at 2.57 Å) and 2 S at 2.64 and 2.70 Å [InCl₄S₂ octahedron, angles 84 to 98°]. S1 has 4 Hg (3 at 2.37 to 2.64 and 1 at 3.19 Å). S2 and S6 have 2 Hg at 2.36 to 2.40 Å and 1 In at 2.64 to 2.70 Å. S3 and S5 have 3 Hg at 2.37 to 2.52 Å. S4 has 3 Hg (1 at 2.35, 1 at 2.37 and 1 at 2.78 Å, the nearest two 95° apart). Cl1 and Cl2 have 1 In at 2.54 to 2.57 Å and 3 Hg at 3.13 to 3.31 Å. Cl3 and Cl4 have 1 In at 2.51 to 2.54 Å and 2 Hg at 3.08 to 3.21 Å. Cl5 has 4 Hg at 2.84 to 3.23 Å. The shortest Hg–Hg distance is 3.48 Å and Hg–In 3.85 Å.", "Formation energy: −0.601 eV per atom, from solid Hg (space group R-3m), tetragonal In (space group I4/mmm), orthorhombic S₈ (space group Fddd) and Cl₂ molecules.", "Magnetism: no moments survive from a start with parallel spins.", "Band gap (r²SCAN): 1.88 eV, direct, at Γ.", "Band gap in r²SCAN, with spin–orbit coupling: 1.89 eV, against 1.88 eV without it. With it the gap is direct, or nearly so.", "In r²SCAN the coupling lowers the formation energy by 0.005 eV per atom, to −0.606."]}, "run_times": {"this_calculation": ["The learned potential PET-MAD, first guess at the structure, which DFT may not use (38 atoms): 15 s on 4 vCPUs (AMD EPYC).", "r²SCAN single point, 2 runs (38 atoms, 12 k-points): 12 s and 24 s (spin-polarised) on 16 vCPUs (Intel Xeon).", "r²SCAN relaxation, 2 runs (38 atoms): 52 s (45 k-points, 2 steps) and 58 s (12 k-points, 9 steps) on 16 vCPUs.", "r²SCAN single point with band energies, 2 runs (38 atoms, 12 k-points): 25 s (bands at 15 k-points) and 52 s (bands at 73 k-points) on 16 vCPUs.", "r²SCAN+SOC single point with band energies (38 atoms, 12 k-points, bands at 11 k-points): 64 s on 16 vCPUs (Intel Xeon).", "Together these used 78 vCPU-minutes."]}}